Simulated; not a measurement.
{"formula": "RuAs2", "space_group": "Pnnm", "property": "relaxed structure and ground state", "method": {"name": "AM05", "program": "VASP 6.6.1", "in_general": "The crystal is relaxed with density functional theory in VASP, a plane-wave PAW code, using AM05, a GGA functional, with spin. DFT starts from a learned potential's guess (PET-MAD or PET-OMat) where that lies near the starting structure, and from the starting structure too where the guess goes far. A few collinear magnetic orders are tried wherever a moment survives, and the relaxation keeps the starting symmetry unless such an order lowers it. All this is at 0 K, for perfectly ordered crystals, without zero-point energy, spin–orbit coupling, a Hubbard U or long-range dispersion forces. VASP gives the energies, forces and stresses, and our own optimiser moves the atoms and the cell, with the stress corrected for the finite cutoff."}, "structure": {"cell": {"a": 5.421, "b": 6.157, "c": 2.957}, "sites": [["Ru", "2a", 0, 0, 0], ["As", "4g", 0.1704, 0.365, 0]], "relaxed_in": "AM05", "starting_structure": "a measured one from the Crystallography Open Database", "before_relaxation": {"space_group": "Pnnm", "cell": {"a": 5.428, "b": 6.183, "c": 2.968}, "sites": [["Ru", "2a", 0, 0, 0], ["As", "4g", 0.17, 0.3666, 0]]}}, "values": {"volume_Å3_per_atom": 16.45, "density_g_per_cm3": 8.44, "formation_energy_eV_per_atom": -0.418, "band_gap_eV": 0.44, "least_direct_gap_eV": 0.81, "magnetic_order": "none"}, "measured": ["Measured at an unlisted temperature: a = 5.428 Å, b = 6.183 Å and c = 2.968 Å (Acta Chemica Scandinavica A 31, 253, 1977; COD 9009914). The relaxed volume is 0.9% smaller. In the measured cell, the relaxed fractional coordinates put every atom within 0.01 Å of its measured place."], "notes_on_the_results": {"notes": ["Relaxed RuAs₂: space group Pnnm, 6 atoms in the primitive cell, 16.45 Å³ per atom, 8.44 g/cm³", "Neighbours: Ru has 6 As (2 at 2.43 and 4 at 2.46 Å) and 2 Ru at 2.96 Å [RuAs₆ octahedron, angles 74 to 106°]. As has 3 Ru (1 at 2.43 and 2 at 2.46 Å) and 1 As at 2.49 Å.", "Formation energy: −0.418 eV per atom, from hcp Ru (space group P6_3/mmc) and grey As (space group R-3m).", "Magnetism: no moments survive from a start with parallel spins.", "Band gap (AM05): 0.44 eV, indirect, from a point near k = (0.5, 0.5, 0.16) to a point near k = (0, 0, 0.25). The least direct gap is 0.81 eV, at a point near k = (0, 0.25, 0.26). Here k is in the reciprocal axes of the conventional cell."]}, "run_times": {"this_calculation": ["VASP, AM05 single point, 3 runs (6 atoms): from 26 s (54 k-points, spin-polarised, light settings) to 35 s (216 k-points) on 16 vCPUs (AMD EPYC), summing to 91 s.", "The learned potential PET-OMat, finite-difference Hessian to precondition DFT's relaxation (6 atoms): 8 s on 4 vCPUs (Intel Xeon).", "VASP, AM05 relaxation (6 atoms, 108 k-points, 4 steps): 67 s on 16 vCPUs (AMD EPYC).", "VASP, AM05 single point with band energies (6 atoms, 216 k-points, bands at 314 k-points): 1.8 min on 16 vCPUs (AMD EPYC).", "Together these used 71 vCPU-minutes."]}}